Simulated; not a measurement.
{"formula": "GaAl7N8", "space_group": "Cm", "property": "a dopant's or impurity's charge states, levels and formation energy", "of": {"defect": "Sb on Al's site", "site": ["Al", "4b", 0.3348, 0.2494, 0.1681]}, "series": ["Guests on Al's site in GaAl7N8 (Cm)", "Sb on Al's site in different crystals"], "results": {"r²SCAN": {"method": {"name": "r²SCAN supercell at one k-point, searched from several starting structures in PBEsol, corrected for its size, and set against HSE06's band edges, with the energies of the states that are stable or nearly so from a larger supercell of 128 atoms", "program": "VASP 6.6.1 for the supercells and the alignment of the band edges, and our DFT code for the host's permittivities, gap in HSE06 and competing phases, with our own scripts for the search, the relaxations and the size correction", "known_error": "As it's run here, against 16 measured levels of s and p elements on a site (12 in Si or Ge), this method was 0.09 eV off on average, or 7% of the gap (34% at worst), where guessing mid-gap is 31% off. That passed our mark. It gave no value for 2 more. The tests of the method as it's run here weren't blind: the calculation, and our rules for which values count, were refined after results on those cases had been seen, though nothing was fitted to them. Formation energies were checked only for 8 interstitial 3d metals in Si, and were 0.43 eV (16%) from measured ones on average, and mostly too low.", "formation_energies": "They are VASP's, all lowered by 0.06 eV, which is our DFT code's difference from it on single points at a charge of +2, each with its own elements. That is because VASP's PAW files here are lighter."}, "values": {"host_band_gap_in_HSE06_eV": 5.23, "stable_charges": [2, 1, 0, -1, -2], "transition_levels": [{"charges": "+2/+1", "above_valence_band_eV": 3.04, "below_conduction_band_eV": 2.19}, {"charges": "+1/0", "above_valence_band_eV": 3.31, "below_conduction_band_eV": 1.92}, {"charges": "0/-1", "below_conduction_band_eV": 0.46}, {"charges": "-1/-2", "above_valence_band_eV": 4.91, "below_conduction_band_eV": 0.32}], "formation_energy_with_fermi_level_at_valence_band_top_eV": {"+2": -0.98, "+1": 2.05, "0": 5.36, "-1": 10.13, "-2": 15.03, "-3": 20.61, "-4": 26.17}, "formation_energy_with_fermi_level_in_mid_gap_eV": 4.24, "growth_for_these_energies": {"favours_the_defect": "most", "chemical_potentials_from_elements_at_0_K_eV": {"Sb": -0.2, "Al": -2.23}, "in_equilibrium_with": ["N₂ gas at 1000 K and 1 bar", "solid GaSb from the Materials Project", "solid GaN from the Materials Project", "solid AlN from the Materials Project"]}, "unpaired_electrons": {"+2": 0, "+1": 1, "0": 0, "-1": 1, "-2": 0}, "capture_of_a_carrier": {"charge_before": 1, "captures": "hole", "zero_phonon_line_eV": 3.04, "relaxation_energy_eV": 0.97, "mean_phonon_energy_meV": 75, "huang_rhys_factor": 12.9, "classical_barrier_to_nonradiative_capture_eV": 1.11, "emission_peak_if_radiative_eV": 2.07, "emission_width_at_300_K_eV": 0.67}}, "bader_charges": {"method": "Bader's partition of r²SCAN's density in our DFT code, on VASP's structures and spins, in units of e. They are usually much smaller than formal charges.", "by_the_cell's_charge": {"+2": {"guest": 2.42, "atom_that_it_replaces": 2.5, "nearest_neighbours": [{"element": "N", "count": 4, "mean_charge": -2.03, "in_the_perfect_crystal": -2.4}]}, "+1": {"guest": 1.89, "atom_that_it_replaces": 2.5, "nearest_neighbours": [{"element": "N", "count": 4, "mean_charge": -2.07, "in_the_perfect_crystal": -2.4}]}, "0": {"guest": 1.5, "atom_that_it_replaces": 2.5, "nearest_neighbours": [{"element": "N", "count": 3, "mean_charge": -2.15, "in_the_perfect_crystal": -2.43}]}, "−1": {"guest": 0.96, "atom_that_it_replaces": 2.5, "nearest_neighbours": [{"element": "N", "count": 3, "mean_charge": -2.19, "in_the_perfect_crystal": -2.43}]}, "−2": {"guest": 0.34, "atom_that_it_replaces": 2.5, "nearest_neighbours": [{"element": "N", "count": 3, "mean_charge": -2.25, "in_the_perfect_crystal": -2.43}]}}}, "second_code": {"method": "Our DFT code repeated the stable states in r²SCAN as single points on VASP's structures and spins, with its own PAW files and its own energies of the elements. It then searched each for a lower electronic state, with the spin free and the atoms held. The structures, the band edges, any change in a larger supercell and any hydrogen-like estimate are taken from the first calculation, so those aren't checked.", "levels_above_valence_band": {"(+2/+1)": {"VASP_eV": 3.04, "dft_eV": 3.1, "difference_as_percent_of_the_gap": 1.1}, "(+1/0)": {"VASP_eV": 3.31, "dft_eV": 3.29, "difference_as_percent_of_the_gap": -0.4}, "(0/−1)": {"dft_eV": 4.78, "difference_as_percent_of_the_gap": 0.3}, "(−1/−2)": {"VASP_eV": 4.91, "dft_eV": 4.88, "difference_as_percent_of_the_gap": -0.6}}, "formation_energy_from_the_elements_in_mid_gap": {"VASP_eV": 6.32, "dft_eV": 6.27, "difference_as_percent": -0.9}, "search_by_charge": {"+2": "It found no state more than 0.05 eV lower.", "+1": "It found no state more than 0.05 eV lower.", "0": "It found no state more than 0.05 eV lower.", "−1": "It found no state more than 0.05 eV lower.", "−2": "It found no state more than 0.05 eV lower."}}, "g0w0": {"method": "Our DFT code ran G₀W₀ from r²SCAN, without spin–orbit coupling, on the host's own cell, with a k-mesh of 3×3×3, and on the defect's closed shells, with the supercell's 64 sites and one k-point. A closed shell's quasiparticle gives the level with the atoms held, and our own code corrects that for the cell's size, taking its charge as a point. VASP's energy of the relaxation that follows is added where an electron leaves, and subtracted where one arrives. A level that takes several electrons at once is the mean of its steps. These levels weren't converged in the cell's size or checked against measurements, and a d or f level can depend strongly on the functional from which G₀W₀ starts.", "host's_gap_eV": 5.96, "levels": {"(+2/+1)": {"r²SCAN's_level_as_percent_of_HSE06's_gap": 58, "G₀W₀'s_level_above_its_valence_band_eV": 3.35, "as_percent_of_its_gap": 56, "steps": [{"from_charge": 2, "to_charge": 1, "G₀W₀'s_level_with_the_atoms_held_eV": 4.33, "r²SCAN's_relaxation_energy_eV": 0.98}]}, "(+1/0)": {"r²SCAN's_level_as_percent_of_HSE06's_gap": 63, "G₀W₀'s_level_above_its_valence_band_eV": 3.41, "as_percent_of_its_gap": 57, "steps": [{"from_charge": 0, "to_charge": 1, "G₀W₀'s_level_with_the_atoms_held_eV": 1.89, "r²SCAN's_relaxation_energy_eV": 1.34, "change_in_a_larger_supercell_eV": 0.17}]}, "(0/−1)": {"r²SCAN's_level_as_percent_of_HSE06's_gap": 91, "G₀W₀'s_level_above_its_valence_band_eV": 5.08, "as_percent_of_its_gap": 85, "steps": [{"from_charge": 0, "to_charge": -1, "G₀W₀'s_level_with_the_atoms_held_eV": 5.99, "r²SCAN's_relaxation_energy_eV": 0.95, "change_in_a_larger_supercell_eV": 0.03}]}, "(−1/−2)": {"r²SCAN's_level_as_percent_of_HSE06's_gap": 94, "G₀W₀'s_level_above_its_valence_band_eV": 5.12, "as_percent_of_its_gap": 86, "steps": [{"from_charge": -2, "to_charge": -1, "G₀W₀'s_level_with_the_atoms_held_eV": 4.08, "r²SCAN's_relaxation_energy_eV": 0.92, "change_in_a_larger_supercell_eV": 0.11}]}}}}, "HSE06": {"method": {"name": "HSE06 supercell at one k-point, with the atoms relaxed from where r²SCAN left them after a search in PBEsol, and corrected for its size, with r²SCAN's changes of energy in a larger supercell of 128 atoms", "program": "Our DFT code, after the semilocal runs in VASP 6.6.1, with our own scripts for the search, the relaxations and the size correction", "known_error": "As it's run here, against 18 measured levels of s and p elements on a site (13 in Si or Ge), this method was 0.08 eV off on average, or 9% of the gap (36% at worst), and mostly too high, where guessing mid-gap is 32% off. That passed our mark. The tests of the method as it's run here weren't blind: the calculation, and our rules for which values count, were refined after results on those cases had been seen, though nothing was fitted to them."}, "values": {"host_band_gap_eV": 5.23, "stable_charges": [2, 1, 0, -2], "further_charges_may_be_stable": true, "transition_levels": [{"charges": "+2/+1", "above_valence_band_eV": 3.12, "below_conduction_band_eV": 2.11}, {"charges": "+1/0", "above_valence_band_eV": 3.17, "below_conduction_band_eV": 2.06}, {"charges": "0/-2", "above_valence_band_eV": 4.73, "below_conduction_band_eV": 0.5}], "capture_of_a_carrier": {"charge_before": 1, "captures": "hole", "zero_phonon_line_eV": 3.12, "relaxation_energy_eV": 1.12, "mean_phonon_energy_meV": 73, "huang_rhys_factor": 15.4, "classical_barrier_to_nonradiative_capture_eV": 0.89, "emission_peak_if_radiative_eV": 2.0, "emission_width_at_300_K_eV": 0.71}}}, "DD-RSH-CAM": {"method": {"name": "DD-RSH-CAM supercell at one k-point, with the atoms relaxed from where r²SCAN left them after a search in PBEsol, and corrected for its size, with r²SCAN's changes of energy in a larger supercell of 128 atoms", "program": "Our DFT code, after the semilocal runs in VASP 6.6.1, with our own scripts for the search, the relaxations and the size correction", "known_error": "As it's run here, against 16 measured levels of s and p elements on a site (13 in Si or Ge), this method was 0.10 eV off on average, or 10% of the gap (42% at worst), and mostly too high, where guessing mid-gap is 31% off. That passed our mark. It gave no value for 2 more. The tests of the method as it's run here weren't blind: the calculation, and our rules for which values count, were refined after results on those cases had been seen, though nothing was fitted to them."}, "values": {"host_band_gap_eV": 5.99, "stable_charges": [2, 1, 0, -2], "further_charges_may_be_stable": true, "transition_levels": [{"charges": "+2/+1", "above_valence_band_eV": 3.75, "below_conduction_band_eV": 2.23}, {"charges": "+1/0", "above_valence_band_eV": 3.79, "below_conduction_band_eV": 2.19}, {"charges": "0/-2", "above_valence_band_eV": 5.32, "below_conduction_band_eV": 0.67}], "capture_of_a_carrier": {"charge_before": 1, "captures": "hole", "zero_phonon_line_eV": 3.75, "relaxation_energy_eV": 1.2, "mean_phonon_energy_meV": 72, "huang_rhys_factor": 16.7, "classical_barrier_to_nonradiative_capture_eV": 1.35, "emission_peak_if_radiative_eV": 2.55, "emission_width_at_300_K_eV": 0.74}}}}, "formation_energy_from_the_elements_in_mid_gap": {"about": "The guest comes from its element at 0 K, and any atom that it replaces returns to its own, so no compound limits their chemical potentials. The Fermi level is in the middle of HSE06's gap, and each method has its own lowest charge there. The elements have r²SCAN's structures and magnetic orders in each method, but for weak moments and moves worth under 0.05 eV, and any change that r²SCAN found in a larger supercell is added in each. Unless it's noted otherwise, the r²SCAN and rev-vdW-DF2 values are VASP's, shifted by our DFT code's difference from it on single points in r²SCAN. The HSE06 value comes from the same code and supercells as its levels, with no dispersion forces. The rev-vdW-DF2 value comes from single points in VASP on r²SCAN's structures and spins, at each charge within 0.5 eV of the lowest in r²SCAN. HSE06's and rev-vdW-DF2's formation energies haven't been checked against measurements.", "r²SCAN": {"program": "VASP, shifted towards our DFT code", "charge": 2, "energy_eV": 6.27}, "HSE06": {"program": "our DFT code", "charge": 2, "energy_eV": 6.26, "by_charge_with_fermi_level_at_valence_band_top_eV": {"+2": 1.03, "+1": 4.16, "0": 7.32, "−2": 16.78}}, "rev-vdW-DF2": {"program": "VASP, shifted towards our DFT code", "charge": 2, "energy_eV": 6.36}, "agreement": {"on_the_sign": "they agree", "spread_eV": 0.1, "spread_as_percent_of_the_mean_size": 2}}, "explaining_quantities": {"about": "These are for the first supercell, and the charges that came out stable, except those whose energy is only an estimate. Each functional relaxes from the last one's structure, and stops once it's predicted to gain under 8 meV more (16 in r²SCAN, after its first step), so distances may be a few hundredths of an Å off its own minimum, or still the last one's. One k-point can split bonds that should be equal, by as much as 6% for a soft centre in a narrow gap, and so a splitting of that size doesn't show a real distortion. A guest's move off its site may be false too. Orbitals are Kohn–Sham ones at the supercell's one k-point, which misses the band edges, and count from that functional's own valence-band top with no correction for the cell's charge, so they aren't transition levels. The nearest atoms needn't all be bonded.", "host_band_edges_on_r²SCAN's_structure_with_the_mean_potentials_aligned": {"r²SCAN": {"valence_band_top_eV": 0.0, "conduction_band_bottom_eV": 4.48}, "HSE06": {"valence_band_top_eV": -0.63, "conduction_band_bottom_eV": 4.59}}, "host_static_permittivity_in_r²SCAN_principal_values": [8.0, 8.0, 9.3], "r²SCAN": {"moments_and_shares": "within VASP's atomic spheres", "nearest_atoms_of_the_replaced_atom_Å": {"N": [1.89, 1.89, 1.89, 1.89]}, "by_charge": {"+2": {"nearest_atoms_Å": {"N": [1.97, 1.98, 1.98, 1.99]}, "guest_off_its_site_Å": 0.01, "largest_move_of_a_host_atom_Å": 0.1, "the_cell's_moment_μB": 0, "highest_filled_orbital": {"eV": -0.3, "percent_on_the_guest": 0}, "lowest_empty_orbital": {"eV": 3.61, "percent_on_the_guest": 27}}, "+1": {"no_atom_moved_in_this_functional": true, "nearest_atoms_Å": {"N": [2.06, 2.1, 2.11, 2.12]}, "guest_off_its_site_Å": 0.09, "largest_move_of_a_host_atom_Å": 0.26, "the_cell's_moment_μB": 1, "moment_on_the_guest_μB": 0.15, "highest_filled_orbital": {"eV": 2.54, "percent_on_the_guest": 28}, "lowest_empty_orbital": {"eV": 3.5, "percent_on_the_guest": 27}}, "0": {"nearest_atoms_Å": {"N": [2.07, 2.09, 2.09, 2.69]}, "guest_off_its_site_Å": 0.08, "largest_move_of_a_host_atom_Å": 0.86, "the_cell's_moment_μB": 0, "highest_filled_orbital": {"eV": 1.77, "percent_on_the_guest": 24}, "lowest_empty_orbital": {"eV": 4.56, "percent_on_the_guest": 35}}, "-1": {"nearest_atoms_Å": {"N": [2.11, 2.22, 2.25, 2.59]}, "guest_off_its_site_Å": 0.27, "largest_move_of_a_host_atom_Å": 0.87, "the_cell's_moment_μB": 1, "moment_on_the_guest_μB": 0.18, "highest_filled_orbital": {"eV": 3.38, "percent_on_the_guest": 37}, "lowest_empty_orbital": {"eV": 4.44, "percent_on_the_guest": 37}}, "-2": {"nearest_atoms_Å": {"N": [2.16, 2.17, 2.51], "Al": [2.74]}, "guest_off_its_site_Å": 0.44, "largest_move_of_a_host_atom_Å": 0.85, "the_cell's_moment_μB": 0, "highest_filled_orbital": {"eV": 2.98, "percent_on_the_guest": 40}, "lowest_empty_orbital": {"eV": 4.57, "percent_on_the_guest": 28}}}}, "HSE06": {"moments_and_shares": "Hirshfeld's and Voronoi's, in our DFT code", "nearest_atoms_of_the_replaced_atom_Å": {"N": [1.89, 1.9, 1.9, 1.9]}, "by_charge": {"+2": {"nearest_atoms_Å": {"N": [1.96, 1.97, 1.97, 1.98]}, "guest_off_its_site_Å": 0.01, "largest_move_of_a_host_atom_Å": 0.1, "the_cell's_moment_μB": 0, "highest_filled_orbital": {"eV": -0.31, "percent_on_the_guest": 0}, "lowest_empty_orbital": {"eV": 4.65, "percent_on_the_guest": 24}}, "+1": {"nearest_atoms_Å": {"N": [2.03, 2.08, 2.09, 2.1]}, "guest_off_its_site_Å": 0.14, "largest_move_of_a_host_atom_Å": 0.26, "the_cell's_moment_μB": 1, "moment_on_the_guest_μB": 0.24, "highest_filled_orbital": {"eV": 2.76, "percent_on_the_guest": 26}, "lowest_empty_orbital": {"eV": 4.43, "percent_on_the_guest": 24}}, "0": {"nearest_atoms_Å": {"N": [2.06, 2.07, 2.06, 2.71]}, "guest_off_its_site_Å": 0.08, "largest_move_of_a_host_atom_Å": 0.88, "the_cell's_moment_μB": 0, "highest_filled_orbital": {"eV": 1.83, "percent_on_the_guest": 24}, "lowest_empty_orbital": {"eV": 5.32, "percent_on_the_guest": 27}}, "-2": {"nearest_atoms_Å": {"N": [2.15, 2.15, 2.53], "Al": [2.76]}, "guest_off_its_site_Å": 0.41, "largest_move_of_a_host_atom_Å": 0.86, "the_cell's_moment_μB": 0, "highest_filled_orbital": {"eV": 3.17, "percent_on_the_guest": 35}, "lowest_empty_orbital": {"eV": 5.32, "percent_on_the_guest": 25}}}}, "DD-RSH-CAM": {"moments_and_shares": "Hirshfeld's and Voronoi's, in our DFT code", "nearest_atoms_of_the_replaced_atom_Å": {"N": [1.89, 1.89, 1.9, 1.9]}, "by_charge": {"+2": {"nearest_atoms_Å": {"N": [1.96, 1.97, 1.97, 1.98]}, "guest_off_its_site_Å": 0.01, "largest_move_of_a_host_atom_Å": 0.1, "the_cell's_moment_μB": 0, "highest_filled_orbital": {"eV": -0.33, "percent_on_the_guest": 0}, "lowest_empty_orbital": {"eV": 5.68, "percent_on_the_guest": 23}}, "+1": {"nearest_atoms_Å": {"N": [2.03, 2.07, 2.08, 2.1]}, "guest_off_its_site_Å": 0.16, "largest_move_of_a_host_atom_Å": 0.26, "the_cell's_moment_μB": 1, "moment_on_the_guest_μB": 0.23, "highest_filled_orbital": {"eV": 2.87, "percent_on_the_guest": 28}, "lowest_empty_orbital": {"eV": 5.51, "percent_on_the_guest": 24}}, "0": {"nearest_atoms_Å": {"N": [2.05, 2.06, 2.06, 2.74]}, "guest_off_its_site_Å": 0.07, "largest_move_of_a_host_atom_Å": 0.89, "the_cell's_moment_μB": 0, "highest_filled_orbital": {"eV": 1.93, "percent_on_the_guest": 26}, "lowest_empty_orbital": {"eV": 6.23, "percent_on_the_guest": 25}}, "-2": {"nearest_atoms_Å": {"N": [2.14, 2.14, 2.56], "Al": [2.76]}, "guest_off_its_site_Å": 0.41, "largest_move_of_a_host_atom_Å": 0.87, "the_cell's_moment_μB": 0, "highest_filled_orbital": {"eV": 3.35, "percent_on_the_guest": 36}, "lowest_empty_orbital": {"eV": 6.26, "percent_on_the_guest": 24}}}}}, "structure": {"host": {"relaxed_in": "r²SCAN", "relaxed_by": "our DFT code", "cell": {"a": 10.019, "b": 6.231, "c": 7.364, "beta": 132.87}, "sites": [["Ga", "2a", 0, 0, 0], ["Al", "2a", 0.0854, 0, 0.6667], ["Al", "2a", 0.5012, 0, 0.0005], ["Al", "2a", 0.5827, 0, 0.666], ["Al", "4b", 0.2511, 0.2502, 0.5008], ["Al", "4b", 0.3348, 0.2494, 0.1681], ["N", "2a", 0.3109, 0, 0.0007], ["N", "2a", 0.3929, 0, 0.6667], ["N", "2a", 0.8052, 0, 1], ["N", "2a", 0.8928, 0, 0.6602], ["N", "4b", 0.0613, 0.2506, 0.5008], ["N", "4b", 0.1471, 0.2548, 0.1709]], "starting_structure": "an ordered model of a disordered alloy, made by putting other elements into a structure from the Materials Project or the Crystallography Open Database and relaxing it with the learned potential PET-OMat"}, "defect_in_r²SCAN": {"supercell_vectors_Å": [[-5.009, -6.231, -5.396], [5.009, -6.231, 5.396], [-5.01, -6.231, 5.398]], "the_16_nearest_atoms_from_the_guest_by_charge_Å": {"+2": [["N", 0.57, 1.63, -0.95], ["N", 0.62, -1.62, -0.95], ["N", 0.63, 0.0, 1.88], ["N", -1.99, 0.03, 0.01], ["N", 3.06, -0.03, 0.01], ["Al", 2.57, 0.0, 1.83], ["Al", 2.58, -1.58, -0.93], ["Ga", 2.58, 1.59, -0.93], ["Al", -2.57, 0.01, 1.85], ["Al", -2.57, 1.61, -0.94], ["Al", -0.04, -1.61, 2.74], ["Al", -0.03, -3.18, 0.02], ["Al", -0.01, 1.61, 2.75], ["Ga", -2.58, -1.61, -0.95], ["Al", -0.03, 3.19, 0.01], ["Al", -0.01, -1.57, -2.78]], "+1": [["N", 0.6, 1.71, -0.98], ["N", 0.72, 0.1, 1.97], ["N", -2.11, 0.14, -0.02], ["N", 0.73, -1.67, -1.08], ["Al", 0.03, -3.09, -0.04], ["Al", 0.0, -1.5, 2.71], ["N", 3.1, 0.04, -0.02], ["Ga", -2.56, -1.51, -0.97], ["Al", -2.56, 0.09, 1.81], ["Al", 2.61, 0.08, 1.81], ["Al", 2.62, -1.52, -0.97], ["Al", 0.03, -1.52, -2.82], ["Ga", 2.58, 1.65, -0.96], ["Al", 0.03, 1.69, 2.73], ["Al", -2.56, 1.69, -0.97], ["Al", 0.01, 3.24, -0.02]], "0": [["N", 0.73, 1.68, -0.97], ["N", 0.83, 0.06, 1.92], ["N", 0.84, -1.62, -1.01], ["N", -2.69, 0.1, -0.02], ["Al", 0.08, -3.08, -0.03], ["Al", 0.07, -1.51, 2.71], ["Ga", -2.57, -1.54, -0.96], ["Al", 0.1, -1.53, -2.76], ["Al", 0.1, 1.63, 2.71], ["Al", -2.59, 0.06, 1.82], ["Al", 0.07, 3.18, -0.02], ["Al", 0.06, 1.63, -2.75], ["Al", -2.6, 1.66, -0.96], ["Al", 2.72, 0.05, 1.79], ["Al", 2.73, -1.51, -0.94], ["Ga", 2.69, 1.6, -0.93]], "-1": [["N", 1.01, -1.59, -0.95], ["N", 0.89, 1.86, -0.84], ["N", 0.95, 0.23, 2.02], ["N", -2.58, 0.22, 0.1], ["Al", 0.2, -2.93, 0.09], ["Ga", -2.45, -1.42, -0.85], ["Al", 0.22, -1.39, -2.65], ["Al", 0.18, -1.34, 2.74], ["Al", 0.18, 1.73, -2.59], ["Al", -2.45, 0.17, 1.93], ["Al", -2.45, 1.77, -0.85], ["Al", 2.87, -1.4, -0.84], ["Al", 0.2, 3.31, 0.09], ["Al", 0.22, 1.75, 2.8], ["Al", 2.81, 0.19, 1.88], ["Ga", 2.8, 1.74, -0.81]], "-2": [["N", 1.05, -1.42, -1.25], ["N", 1.07, 0.34, 1.85], ["N", -2.49, 0.31, -0.16], ["Al", 0.23, -2.73, -0.15], ["Al", 0.22, -1.25, 2.44], ["N", 1.08, 2.29, -1.35], ["Al", -2.39, 0.26, 1.68], ["Ga", -2.38, -1.33, -1.1], ["Al", 0.3, 1.88, 2.52], ["Al", -2.33, 1.87, -1.11], ["Al", 0.31, -1.26, -2.93], ["N", -1.68, -2.88, -0.17], ["Al", 2.91, 0.31, 1.61], ["N", -1.72, -1.28, 2.56], ["Al", 2.9, -1.25, -1.12], ["N", 0.9, -2.82, 1.62]]}}}, "notes": {"on all the methods": ["Charges from +2 to −4 were calculated, in a supercell of 64 atoms whose images lie 9.6 Å apart. There, at one mean-value k-point, away from Γ, VASP relaxed 172 defect structures with PBEsol, and then, with r²SCAN, the best at each charge that the defect held. A relaxation stops, often at its first step in the second functional, once it is predicted to gain under 4 meV more in the first or 8 meV in the second (16 after its first step), and that gain is counted. One that runs out of steps may have up to 50 meV left. The size correction (after Kumagai and Oba) uses a static permittivity of 8.0 to 9.3 by axis. Of the structures in PBEsol, 48 began from random distortions on the reported site, at charges of +2, +1, 0, −1, −2 and −3. Where PBEsol left other forms near the best there, the lowest few were relaxed in r²SCAN too. Last, eleven in PBEsol began from the best structure of a nearby charge. That stage found no clearly lower state that is counted. Since the first supercell's size can decide between close structures, one more of them, at a charge of −2, was relaxed in r²SCAN in a larger one too. No clearly lower state came of that. Each of three sites of Al had its own search through the charges. The numbers here are for the site Al5, on which the defect costs least in r²SCAN, to within 0.05 eV, at a charge of 0. Of the five sites that Al has, only three were calculated.", "The levels on the other sites are only for information, and are from r²SCAN's energies in the first supercell, counted from HSE06's valence-band top.", "Only the nearest neighbours are listed, so longer bonds may be left out.", "An element's sites are numbered in the order in which the structure lists them.", "Every value leaves out spin–orbit coupling, which in r²SCAN hardly changes the host's gap.", "The host was relaxed with its symmetry kept. On a coarser k-mesh that both codes took, VASP's gap with the supercell's PAW files differs from our DFT code's in HSE06 by −0.008 eV (−0.2%), and in DD-RSH-CAM by −0.045 eV (−0.7%). The conduction-band bottom is set by our DFT code's gap, so depths below it from VASP's cells would change by as much against VASP's own.", "DD-RSH-CAM's share of exact exchange comes from the electronic permittivity in r²SCAN, and wasn't made self-consistent. Fitted to the screening in the random-phase approximation on r²SCAN's bands, its inverse range is 1.44 Å⁻¹.", "The search can still miss a lower structure. In 91 settled defects of a random sample, twelve further random starting structures at each charge that they held lowered the least energy at some Fermi level by over 0.1 eV in 11, in r²SCAN's first supercell. The median of those falls was 0.4 eV (17% of the gap), and the largest 1.9 eV. Counting unstable charges too, 27 of 424 states fell by over 0.1 eV. This record's values include no such further random structures.", "To scale any error here, 0.1 eV is 1.9% of this crystal's gap in HSE06. The tests and other runs of ours that the methods' notes cite mostly used earlier builds of the programs."], "on r²SCAN": ["Aligned by the mean electrostatic potential, HSE06's valence-band top lies 0.63 eV below r²SCAN's, and its conduction-band bottom 0.11 eV above r²SCAN's, whose gap is 4.48 eV with the supercell's settings. Unless it is said below, a deep level stays put while those edges move, so its depth changes by that edge's shift.", "With r²SCAN, VASP also relaxed the states that are stable or nearly so in a larger supercell, of 128 atoms whose images lie 11.8 Å apart, and corrected them likewise. That changed their energies by −0.03 eV at +2, −0.03 eV at +1, +0.14 eV at 0, +0.18 eV at −1 and +0.29 eV at −2. The results include those changes, while the structures and the relaxation that follows a capture are the first cell's. Any other charge takes the change of the nearest one that was repeated. Counting from the valence-band top, the first cell alone gave (+2/+1) at 3.03 eV; (+1/0) at 3.14 eV; (0/−1) at 4.73 eV; (−1/−2) at 4.80 eV. A still larger cell might move (+1/0) and (−1/−2) by up to as much again, either way.", "At a charge of +2, it has 4 N at 1.98 Å, where Al had 4 N at 1.89 Å. At a charge of +1, with one unpaired electron and 83% of the atoms' spin on three N and one Sb, it has 4 N at 2.06 to 2.12 Å, where Al had 4 N at 1.89 Å. At a charge of 0, it has 3 N at 2.08 Å, where Al had 4 N at 1.89 Å (of which 1 N is now 2.69 Å away), and one N atom has moved 0.9 Å away from the defect's site. At a charge of −1, with one unpaired electron and 69% of the atoms' spin on one Sb and two N, it has 3 N at 2.11 to 2.25 Å, where Al had 4 N at 1.89 Å (of which 1 N is now 2.59 Å away), and lies 0.3 Å off the site, and one N atom has moved 0.9 Å away from the defect's site. At a charge of −2, it has 3 N at 2.16 to 2.51 Å, where Al had 4 N at 1.89 Å (of which 1 N is now 2.87 Å away), and lies 0.4 Å off the site, and one N atom has moved 0.9 Å away from the defect's site.", "At a charge of −4 it or the atoms near it can rearrange, but the best such structure that was found misses being stable by 0.68 eV where it comes nearest: it has 4 N at 2.40 to 2.89 Å, 1 Ga at 2.53 Å and 3 Al at 2.64 to 2.90 Å, where Al had 4 N at 1.89 Å and 1 Al at 3.09 Å, and lies 0.8 Å off the site, and one N atom has moved 1.3 Å away from the defect's site.", "These energies put the crystal 2 meV per atom above its competing phases of other formulas, which is within the functional's error, so it is taken as level with them, which narrows the chemical potentials' range or fixes them.", "At a charge of +1 the defect can capture a hole from the valence-band top, which frees 3.04 eV. The atoms then move, by 1.5 amu^½ Å in mass-weighted distance, and give 0.97 eV to phonons, so the emission peaks at 2.07 eV. Of that relaxation, 0.20 eV is the correction for the cell's size, mostly for the ions' polarisation beyond it. The motion and its forces are only those within the cell. By the forces that set off that motion, the phonons' mean energy is 75 meV, and so the Huang–Rhys factor is 13. That makes the band 0.63 eV wide at half its height in the cold, and 0.67 eV at 300 K. The two states' parabolas cross 1.1 eV up, which is the classical barrier to capture without light. Any error in HSE06's gap passes into these energies. Stiff modes rule the phonons' mean energy, so the Huang–Rhys factor is a lower bound. In our tests of an earlier version of this method in GaN, emission peaks were 0.15 to 0.9 eV too low, or 4 to 26% of its gap.", "N₂ is taken as no richer than at 1000 K and 1 bar, and all else is at 0 K. With the Fermi level less than 0.49 eV above the valence-band top its energy is below zero, so it would form until it had pushed the Fermi level back.", "The size correction reaches 2.1 eV in the first supercell, so the energy at a charge of +2 and −4 is less sure. The charge −1 is stable by only 0.07 eV, which is within this method's error, so it may not be stable at all. HSE06 often makes so wide a gap too narrow, by a few tenths of an eV or, in the widest, by over 2 eV, so levels may lie further from one edge or both than is given, and one just inside the true gap may be missed. The edges' error also passes into the formation energies of charged states, and of those with a shallow or localised carrier.", "The chemical potentials rest on energies at 0 K in r²SCAN, by our DFT code, of the elements, the host and any competing phases, each relaxed within its symmetry and searched for lower magnetic states in small cells. Those phases were picked from lists of known and predicted crystals by earlier calculations and learned potentials' estimates, so one may have been missed. Unmeasured cells that seem to be only the host with a little of the guest weren't counted."], "on HSE06": ["Our DFT code then relaxed the perfect cell and seven of the defect's structures in HSE06, on the same lattice. The perfect cell's atoms moved by up to 0.01 Å, which gained 0.01 eV, and the defect's structures were given the same moves beforehand. The valence-band top and the gap of 5.23 eV are HSE06's by our DFT code for the crystal's own cell, whose atoms were relaxed likewise, but on a k-mesh and with its symmetry kept. That hardly changed the gap.", "At each structure's end our DFT code searched for a lower electronic state, with the net spin free. The atoms were held in that search, so it can miss a state that is lower only once they have moved. For the states that count it found none more than 0.03 eV lower.", "With r²SCAN, VASP also relaxed the states that are stable or nearly so in a larger supercell, of 128 atoms whose images lie 11.8 Å apart, and corrected them likewise. That changed their energies by −0.03 eV at +2, −0.03 eV at +1, +0.14 eV at 0, +0.18 eV at −1 and +0.29 eV at −2. HSE06 wasn't run in that cell, and its energies at those charges are given the same changes. A still larger cell might move a level by up to as much again, either way. Any other charge takes the change of the nearest one that was repeated.", "As the Fermi level rises through the gap, the defect's charge goes from +2 to +1, then 0, then −2. (+2/+1) lies 3.12 eV above the valence-band top and 2.11 eV below the conduction-band bottom. (+1/0) lies 3.17 eV above the valence-band top and 2.06 eV below the conduction-band bottom. (0/−2) lies 4.73 eV above the valence-band top and 0.50 eV below the conduction-band bottom. It takes more than one electron at once, but there the charge −1 lies 0.02 eV higher, so near that a negative U isn't shown.", "At a charge of +2, it has 4 N at 1.97 Å, where Al had 4 N at 1.89 Å. At a charge of +1, with one unpaired electron and 76% of the atoms' spin on one Sb and three N, it has 4 N at 2.03 to 2.10 Å, where Al had 4 N at 1.89 Å. At a charge of 0, it has 3 N at 2.06 Å, where Al had 4 N at 1.89 Å (of which 1 N is now 2.71 Å away), and one N atom has moved 0.9 Å away from the defect's site. At a charge of −2, it has 3 N at 2.15 to 2.53 Å, where Al had 4 N at 1.89 Å (of which 1 N is now 2.84 Å away), and lies 0.4 Å off the site, and one N atom has moved 0.9 Å away from the defect's site.", "At a charge of −4 it can rearrange, but the best such structure that was found misses being stable by 0.48 eV where it comes nearest: it has 3 N at 2.39 to 2.69 Å, 1 Ga at 2.51 Å and 3 Al at 2.63 to 2.91 Å, where Al had 4 N at 1.89 Å and 1 Al at 3.08 Å (of which 1 N is now 2.92 Å away), and lies 0.8 Å off the site, and one N atom has moved 1.3 Å away from the defect's site.", "The defect's own relaxation in HSE06 gained 0.01 eV at +2, 0.03 eV at +1, 0.02 eV at 0, 0.02 eV at −1, 0.03 eV at −2, 0.03 eV at −3 and 0.02 eV at −4.", "At a charge of +1 the defect can capture a hole from the valence-band top, which frees 3.12 eV. The atoms then move, by 2.1 amu^½ Å in mass-weighted distance, and give 1.12 eV to phonons, so the emission peaks at 2.00 eV. Of that relaxation, 0.21 eV is the correction for the cell's size, mostly for the ions' polarisation beyond it. The motion and its forces are only those within the cell. By the forces that set off that motion, the phonons' mean energy is 73 meV, and so the Huang–Rhys factor is 15. That makes the band 0.67 eV wide at half its height in the cold, and 0.71 eV at 300 K. The two states' parabolas cross 0.89 eV up, which is the classical barrier to capture without light. Any error in HSE06's gap passes into these energies. Stiff modes rule the phonons' mean energy, so the Huang–Rhys factor is a lower bound. This hybrid's light, as it's calculated here, wasn't checked against measurement.", "The charge +1 is stable by only 0.02 eV, which is within this method's error, so it may not be stable at all. HSE06 often makes so wide a gap too narrow, by a few tenths of an eV or, in the widest, by over 2 eV, so levels may lie further from one edge or both than is given, and one just inside the true gap may be missed."], "on DD-RSH-CAM": ["Our DFT code then relaxed the perfect cell and seven of the defect's structures in DD-RSH-CAM, on the same lattice. The perfect cell's atoms moved by up to 0.01 Å, which gained 0.00 eV, and the defect's structures were given the same moves beforehand. The valence-band top and the gap of 5.99 eV are DD-RSH-CAM's by our DFT code for the crystal's own cell, whose atoms were relaxed likewise, but on a k-mesh and with its symmetry kept. That hardly changed the gap. DD-RSH-CAM's share of exact exchange falls from 100% at short range to 23% at long range, which is the inverse of the crystal's electronic permittivity, and is half way between at 0.3 Å.", "At each structure's end our DFT code searched for a lower electronic state, with the net spin free. The atoms were held in that search, so it can miss a state that is lower only once they have moved. For the states that count it found none more than 0.03 eV lower.", "With r²SCAN, VASP also relaxed the states that are stable or nearly so in a larger supercell, of 128 atoms whose images lie 11.8 Å apart, and corrected them likewise. That changed their energies by −0.03 eV at +2, −0.03 eV at +1, +0.14 eV at 0, +0.18 eV at −1 and +0.29 eV at −2. DD-RSH-CAM wasn't run in that cell, and its energies at those charges are given the same changes. A still larger cell might move a level by up to as much again, either way. Any other charge takes the change of the nearest one that was repeated.", "As the Fermi level rises through the gap, the defect's charge goes from +2 to +1, then 0, then −2. (+2/+1) lies 3.75 eV above the valence-band top and 2.23 eV below the conduction-band bottom. (+1/0) lies 3.79 eV above the valence-band top and 2.19 eV below the conduction-band bottom. (0/−2) lies 5.32 eV above the valence-band top and 0.67 eV below the conduction-band bottom. It takes more than one electron at once, but there the charge −1 lies 0.02 eV higher, so near that a negative U isn't shown.", "That puts (+2/+1) 2.19 eV, (+1/0) 1.92 eV, (0/−1) 0.46 eV and (−1/−2) 0.32 eV below HSE06's conduction-band bottom.", "At a charge of +2, it has 4 N at 1.97 Å, where Al had 4 N at 1.89 Å. At a charge of +1, with one unpaired electron and 77% of the atoms' spin on one Sb and three N, it has 4 N at 2.03 to 2.10 Å, where Al had 4 N at 1.89 Å. At a charge of 0, it has 3 N at 2.06 Å, where Al had 4 N at 1.89 Å (of which 1 N is now 2.74 Å away), and one N atom has moved 0.9 Å away from the defect's site. At a charge of −2, it has 3 N at 2.14 to 2.56 Å, where Al had 4 N at 1.89 Å (of which 1 N is now 2.86 Å away), and lies 0.4 Å off the site, and one N atom has moved 0.9 Å away from the defect's site.", "At a charge of −4 it can rearrange, but the best such structure that was found misses being stable by 0.18 eV where it comes nearest: it has 3 N at 2.37 to 2.71 Å, 1 Ga at 2.52 Å and 2 Al at 2.64 to 2.78 Å, where Al had 4 N at 1.89 Å (of which 1 N is now 2.94 Å away), and lies 0.8 Å off the site, and one N atom has moved 1.3 Å away from the defect's site.", "The defect's own relaxation in DD-RSH-CAM gained 0.02 eV at +2, 0.04 eV at +1, 0.03 eV at 0, 0.03 eV at −1, 0.04 eV at −2, 0.04 eV at −3 and 0.04 eV at −4.", "At a charge of +1 the defect can capture a hole from the valence-band top, which frees 3.75 eV. The atoms then move, by 2.2 amu^½ Å in mass-weighted distance, and give 1.20 eV to phonons, so the emission peaks at 2.55 eV. Of that relaxation, 0.21 eV is the correction for the cell's size, mostly for the ions' polarisation beyond it. The motion and its forces are only those within the cell. By the forces that set off that motion, the phonons' mean energy is 72 meV, and so the Huang–Rhys factor is 17. That makes the band 0.69 eV wide at half its height in the cold, and 0.74 eV at 300 K. The two states' parabolas cross 1.4 eV up, which is the classical barrier to capture without light. Any error in DD-RSH-CAM's gap passes into these energies. Stiff modes rule the phonons' mean energy, so the Huang–Rhys factor is a lower bound. This hybrid's light, as it's calculated here, wasn't checked against measurement.", "The charge +1 is stable by only 0.02 eV, which is within this method's error, so it may not be stable at all."]}, "run_times": ["HSE06 single point, with a search for lower states, in our DFT code, 2 runs (64 atoms): 64 to 99 s each on 8 vCPUs (AMD EPYC, Intel Xeon).", "HSE06 relaxation, with a search for lower states, in our DFT code, 8 runs (64 atoms): 53 to 525 s each on 8 vCPUs (AMD EPYC, Intel Xeon).", "HSE06 band edges of the host in our DFT code (16 atoms): 16 s on 16 vCPUs (AMD EPYC).", "HSE06 relaxation of the host's own cell in our DFT code (16 atoms): 155 s on 8 vCPUs (Intel Xeon).", "HSE06 band edges of the host in our DFT code (16 atoms): 84 s on 8 vCPUs (Intel Xeon).", "DD-RSH-CAM single point, with a search for lower states, in our DFT code, 2 runs (64 atoms): 83 to 124 s each on 8 vCPUs (AMD EPYC, Intel Xeon).", "DD-RSH-CAM relaxation, with a search for lower states, in our DFT code, 8 runs (64 atoms): 70 to 1,164 s each on 8 vCPUs (AMD EPYC, Intel Xeon).", "DD-RSH-CAM band edges of the host in our DFT code (16 atoms): 28 s on 16 vCPUs (AMD EPYC).", "DD-RSH-CAM relaxation of the host's own cell in our DFT code (16 atoms): 94 s on 8 vCPUs (AMD EPYC).", "DD-RSH-CAM band edges of the host in our DFT code (16 atoms): 79 s on 8 vCPUs (AMD EPYC).", "HSE06 single point of a reference in our DFT code, 2 runs (1 to 2 atoms): 12 to 39 s each on 8 vCPUs (AMD EPYC).", "r²SCAN single point, with a search for lower states, in our DFT code, 6 runs (64 atoms): 20 to 106 s each on 8 vCPUs (AMD EPYC, Intel Xeon).", "r²SCAN single point of a reference in our DFT code, 2 runs (1 to 2 atoms): 3 to 6 s each on 8 vCPUs (AMD EPYC).", "G₀W₀ of the host in our DFT code (16 atoms): 24 s on 16 vCPUs (AMD EPYC).", "G₀W₀ of a doped supercell in our DFT code, 3 runs (64 atoms): 56 to 244 s each on 16 vCPUs (Intel Xeon)."]}